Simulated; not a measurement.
{"film": "CoSi", "face": "CoSi(100)", "precursor": "CoH(PF3)4", "co_reactants": ["SiCl4", "H2"], "about": "A calculated cycle of thermal atomic layer deposition (ALD), in growth on one face of the film itself, so it says nothing of nucleation on another material. Its values are calculated, and use a measurement only where they say so. The precursor and the process may never have been tried, and volatility wasn't calculated. * marks an adsorbed species, (g) a gas and (s) a solid. Formulas show which atoms are joined, and no multiple bonds.", "caveat": "In rev-vdW-DF2's tests of this slab with Cl, CO and an adatom, a finer k-mesh than the energies' moved an energy of adsorption by up to 0.008 eV (0.5%), a wider cell (where the site was the same) by 0.005 eV (0.3%), and more held layers by 0.01 eV (0.7%), where the percentages are of those energies' mean size. The clean slab has no moment in rev-vdW-DF2, but r²SCAN+rVV10 has a magnetic state that is 20 meV an atom lower, which isn't used.", "series": ["Thermal ALD on CoSi(100) with SiCl4 and then H2, in which the metal's precursor changes", "Thermal ALD on CoSi(100) from CoH(PF3)4, in which the co-reactant changes", "Thermal ALD from CoH(PF3)4 and SiCl4 and then H2, in which the film or its face changes"], "conditions": "CoH(PF3)4 at 10 Pa for 2 s, then SiCl4 at 100 Pa for 10 s, then H2 at 100 Pa for 10 s, each followed by 5 s in vacuum.", "method": {"slab": "The slab was cut from the crystal at rev-vdW-DF2's lattice (a = 4.419 Å), and is 7.5 Å thick, with its lowest 50% of atoms held and Co and Si outermost. In rev-vdW-DF2 it had the lowest surface energy, by only 1 to 3%, of 29 endings of 6 low-index faces that aren't polar, each in its smallest cell, at chemical potentials midway between those of the film's equilibria with its two neighbouring solids.", "dft": "Plane-wave PAW DFT in our DFT code. Each adsorbed fragment and each step was calculated alone on a slab about 11 to 14 Å wide. Learned potentials proposed poses and paths, and rev-vdW-DF2 gave the structures and the adsorbates' harmonic vibrations. r²SCAN+rVV10, optB88-vdW and RPBE are single points on those. optB88-vdW is close kin to rev-vdW-DF2, so their agreement shows little. RPBE has no dispersion, and can leave a molecule unbound on those structures, which acts as a false barrier to its landing, so its kinetics means little for bulky precursors. r²SCAN+rVV10 would make this slab a magnet, so for states with a moment it ran without spin, and rev-vdW-DF2's change with spin was added. ", "network": "The steps were listed by rule: the loss of each ligand, the scissions of small fragments, chosen transfers of H and of ligands, and the ways to volatile products. A step outside that list may be faster. A metal complex or silane that any of our cycles doses is taken only in the pose in which it lands, even where a step makes it on the face. Some have a form that is lower by 0.2 to about 2 eV, so such a step can be far too slow.", "rates": "Harmonic transition-state theory, on the adsorbates' own modes less a saddle's lowest, with those under 50 cm⁻¹ raised to that, and ideal gases with their full entropy. There's no tunnelling, and equivalent paths count once. Diffusion and a molecule's landing in its adsorbed state are assumed to have no barrier. An atom joins or leaves a solid, with no barrier, as a bare adatom. On a flat face a lone one usually lies well above the solid, so the last ligand may leave more easily at a real step or island. A metal atom can also do so with one of the face's O, as at a kink, and in a further run with one halogen. Either can give etching, which may or may not be real. Where DFT's layers of a compound film's own elements, or of Al or Zn, gather into islands, atoms also pass straight between those and the solids, which can speed etching as well as growth, though a step's values are a lone adatom's. Other atoms first have to leave theirs.", "simulation": "Our own mean-field rate equations, with 15 sites a nm² and nothing fitted to measurements, ran from the clean face for up to 100 cycles. Residues can go on building up for thousands, so even a growth that isn't marked as still changing may later fall, or stop. By-products never return, one with a metal, Si or B but no C or H leaves no faster than its vapour pressure in that functional allows (where it isn't also a reactant, and the calculated solids and 100 Pa of O2 can make it up; RPBE's is often many powers of ten above the others', and can give false etching), and the face keeps its structure. In a cycle, residues stay on top and block the face, and a solid that their chemical potentials favour is only noted. The precursor was also run by itself, on the steps that all its cycles on this face share, and once more with its metal's carbides, nitrides, oxides and phosphides free to grow and one atomic layer of the film within reach. Any carbon of its own can also become graphite, with no barrier, in a third such run, and in no other. In those three its own O, and its N except on a nitride, are crowded as its other fragments are. No other solid has a surface of its own, so the model can miss the growth of an oxide that ends a real window. The cycles ended sooner only where they repeated exactly, or were very slow to integrate. Any others are marked as still changing if their deposit varied by over 5% plus 0.005 atoms a nm² in the last 30, unless they swing. A swing's mean can depend on the time steps. The metal and each calculated compound of the film's two elements can grow, with no barrier to nucleation or to mixing, though a bare metal atom reaches a compound only through its pure solid, and one atomic layer of the earlier film can react in each cycle, or in the whole of a reactant's run by itself. Many windows rest on that depth. Si or B that nothing takes up stays adsorbed, so its dose limits itself by assumption. Bare foreign adatoms that are under 1e-20 a site name no solid, unless the face also holds islands of them, or bare carbon chains.", "crowding": "A fragment's binding weakens as in DFT's layers of it, or of one with the same two or more atoms other than H, and steeply beyond the densest, which a small cell can make too sharp for a large ligand. Any other, and NH3, is raised by the layer's spreading pressure times its van der Waals footprint, and if it's volatile by at most its binding. Any attraction in DFT's layers is left out, unless single atoms gather into islands. A gas with a calculated vapour pressure counts as volatile above 1e-4 Pa, a sharp switch that can itself start or stop the growth. Only this cycle's own layers lend their curves, so another cycle on this face may crowd the same fragment differently. A molecule that may lie on top of the layer takes almost no room, so one that evaporates slowly can pile up past a layer. A metal complex's saddle is raised as its reactants are, and any other by the mean of its two sides. There are no hydrogen bonds between unlike species, so NH3 and H2O are hindered too much. In 5678 of our rev-vdW-DF2 calculations of a fragment or a saddle in a layer of another, made after this rule was chosen, the mean rise was 0.52 eV, and 0.80 eV by this rule, whose mean error was 0.50 eV (77% of the rises' mean size). 40% of those layers were of O, CO, Cl or F, and 75% on pure metals. A full layer can jam, since a step's products need their whole size in it, which can give a false lack of growth. Growth can be very sensitive to those sizes: making one residue 7% smaller cut one cycle's a hundredfold, and giving fragments that differ only in H their own sizes, in place of one, moved some onsets by over 200 K, in several functionals alike. The model also assumes that H crowds only H, that bare metal atoms crowd only each other, that a co-reactant's own O, N, halogen, Si, B, Al or Zn species crowd only each other (but for O beside a halide or oxide precursor), and that all the rest crowd each other. In DFT's layers those groups do crowd each other. The assumption stands in for a real layer's defects and for reactions on top of it, so the groups' amounts can add up to more than a real face holds. One further run has a single group."}, "checks_against_measurements": ["This model missed our pass mark against published processes (70% of each outcome right, and temperatures within 50 K, better than guessing their median and 75% in order). So did an earlier version, whose cases guided its changes. It ran at its own doses, on flat faces, and is fitted to no case, but wasn't built blind to any. Growth counted, self-limited or not, at any temperature that the paper tried, unless one foreign solid stayed favoured. The figures are rev-vdW-DF2's. Its new cases are too few for a pass. Of 6 processes that grew the metal, it grew it in 3, but all of those are just old cases with one more dose. In 6 that grew an oxide or a nitride, it grew no metal, but nothing else either. For 7 precursors, its temperatures of decomposition were a mean 219 K from the published ones (42% of the absolute temperature; +162 K with its sign), or 120 K (23%; +40 K) if their carbon can become graphite, against 85 K for guessing their median. Many of the published ones are only upper bounds, and one is disputed. On the old cases, which are no test of the changes, it grew the metal in 19 of the 24 that did (RPBE in 4, and rev-vdW-DF2 in 2 if every adsorbate crowds every other), and wrongly in 3 of the 11 that didn't. It was off by 78 K (16%; +58 K) in 18 lowest reported temperatures of growth, against 47 K for guessing, and by 267 K (50%; +255 K) in 8 of decomposition, or 126 K (24%; +37 K) with graphite, against 86 K. Temperatures outside 50 to 650 °C count as those ends, and without graphite 9 of the 15 precursors didn't decompose below 650 °C. Most of the processes that grew the metal burn the ligands of Ru, Rh or Ir, and none confirms the model's growth from a chloride, or of a silicide or an aluminide.", "Against the tabulated enthalpies of 26 whole reactions of 12 precursors (halides, carbonyls and RuO₄), for each molecule of precursor, the mean absolute error was 1.57 eV (47% of the mean size) in rev-vdW-DF2, 1.59 (47%) in r²SCAN+rVV10, 1.94 (57%) in optB88-vdW and 1.76 (52%) in RPBE. Every one was too far uphill in every method, so the methods' spread doesn't show this error. VASP repeated three of them in all but RPBE, and was a further 0.05 to 0.36 eV uphill (2% to 13% of the error). In rev-vdW-DF2, 93 differences between them of over 0.3 eV (5.1 on average) were 15% off, and 95% had the right sign. So rev-vdW-DF2 missed our pass mark (0.5 eV and 15%). For 3 that burn two precursors' ligands, the mean absolute error was 5.53 eV (8.9% of the mean size) in rev-vdW-DF2, 4.46 (7.1%) in r²SCAN+rVV10, 5.67 (9.1%) in optB88-vdW and 4.88 (7.8%) in RPBE. So rev-vdW-DF2 missed our pass mark (the same).", "Against 15 barriers of small molecules on Ru, Rh, Ir and NiAl, derived from measurements (three are those of functionals that match molecular beams, one of them RPBE), the mean absolute error was 0.41 eV (46% of the mean size) in rev-vdW-DF2, 0.50 (55%) in r²SCAN+rVV10, 0.35 (39%) in optB88-vdW and 0.16 (18%) in RPBE. On average rev-vdW-DF2 put the 7 from the gas 0.56 eV (77%) too low, the 5 splittings on the surface 0.29 eV (31%) too low and the 3 recombinations 0.28 eV (22%) too high. In rev-vdW-DF2, 29 differences between them of over 0.2 eV (0.87 on average) were 58% off, and 86% had the right sign. So rev-vdW-DF2 missed our pass mark (0.2 eV and 25%, with differences under 50% off and 85% right in sign). RPBE met it. Trends between faces are barely tested. No measured case had a halogen, a precursor or a large ligand, or was on Mo or a silicide.", "Against 9 binding energies of H, O and small molecules on Ru, Rh and Ir, derived from measurements, the mean absolute error was 0.33 eV (29% of the mean size) in rev-vdW-DF2, 0.49 (43%) in r²SCAN+rVV10, 0.33 (29%) in optB88-vdW and 0.29 (25%) in RPBE. In rev-vdW-DF2, all of them were too strong. RPBE's error is mostly that of NH₃ and two alkanes, which it binds too weakly or not at all. In rev-vdW-DF2, 7 differences between them of over 0.2 eV (0.61 on average) were 25% off, and 100% had the right sign. So rev-vdW-DF2 missed our pass mark (0.2 eV and 25%, with differences under 50% off and 85% right in sign). Trends between faces are barely tested. No measured case had a halogen, a precursor or a large ligand, or was on Mo or a compound."], "this_network": {"fragments": 60, "steps": {"with a saddle": 67, "with no saddle on their lowest proposed path": 8, "with an estimated top": 3, "dropped, since a fragment of theirs falls apart by itself": 2}, "layers": 11}, "how_steps_are_given": "Each functional's list is the reaction energy and the barrier (electronic, in eV), and log10 of the rate constant per second at 200, 300 and 400 °C. All are for the bare face, and count from reactants that lie apart, so crowding changes them. A rate is the constant times each reactant's coverage, and a landing's is for one site at its dose's pressure. The bonds and the prefactor are rev-vdW-DF2's, and the prefactor goes with the electronic barrier at 300 °C. The lists of fastest steps rank only scissions, chosen transfers and desorption, and not additions or most other reverse steps, which may be faster.", "cycle": {"simulation": "rev-vdW-DF2's at 400 °C", "outcome": "no growth of CoSi, with solid CoP favoured", "route": "A closed route for one unit of film, which doesn't run at any useful rate. It's pieced together from the commonest steps in any of that simulation's cycles, with a preference for taking up a co-reactant and for ordinary by-products.", "net": {"reaction": "CoH(PF3)4(g) + SiCl4(g) + 3/2 H2(g) → CoSi(s) + 4 PF3(g) + 4 HCl(g)", "electronic energy, and free energy at 200, 300 and 400 °C with each gas at 1 bar, in eV": {"rev-vdW-DF2": [3.85, 0.16, -0.55, -1.25], "r²SCAN+rVV10": [4.97, 1.28, 0.57, -0.13], "optB88-vdW": [4.15, 0.46, -0.25, -0.95], "RPBE": [3.08, -0.61, -1.32, -2.02]}, "agreement": "The functionals disagree on the sign at 300 °C, where they differ by up to 1.89 eV, or 281% of its mean size.", "by_other_methods": {"about": "Enthalpy at 298 K, partly from measurement. The gases and the solid's free atoms are in each method, in Gaussians, with rev-vdW-DF2's vibrations. The atoms condense by their elements' measured enthalpies of sublimation (CRC Handbook, 2000), and a compound forms from its elements in rev-vdW-DF2. It has no spin–orbit coupling, whose lowering of a heavy atom would put deposition further downhill. No rate or simulation uses it. Against the tabulated enthalpies of 12 reductions of gaseous halides and oxides by H₂, the mean absolute error was 0.46 eV (20% of the mean size) in ωB97M-V, 0.55 (23%) in ωB97M(2) and 0.35 (15%) in CCSD(T). So ωB97M-V missed our pass mark (0.5 eV and 15%). On the 26 reactions by which the slabs' methods were checked, the mean absolute error was 0.72 eV (21% of the mean size) in ωB97M-V, 0.85 (25%) in ωB97M(2) and 0.32 (9.4%) in CCSD(T). On the 3 that burn ligands, the mean absolute error was 1.68 eV (2.7% of the mean size) in ωB97M-V, 1.68 (2.7%) in ωB97M(2) and 0.32 (2.1%) in CCSD(T) (on the 1 that gave a value). No scored case had Rh or Ir. The double hybrid ωB97M(2) can break down on Ni and Co complexes: it gives 4.0 eV for Ni(CO)4 → Ni + 4 CO, over twice CCSD(T)'s 1.9. No scored case had Co.", "enthalpy_at_25_°C_eV": {"ωB97M-V": 2.65, "ωB97M(2)": 5.82}}}, "doses": [{"dose": "CoH(PF3)4", "sum": "CoSi(s) + CoH(PF3)4(g) → Co2Si(s) + 4 PF3(g) + 1/2 H2(g)", "steps": [{"step": "CoH(PF3)4(g) → CoH(PF3)4*", "rev-vdW-DF2": [-0.72, 0.0, 3.6, 3.6, 3.5], "r²SCAN+rVV10": [-0.84, 0.0, 3.6, 3.6, 3.5], "optB88-vdW": [-0.95, 0.0, 3.6, 3.6, 3.5], "RPBE": [0.58, 0.58, -7.4, -6.2, -5.3]}, {"step": "CoH(PF3)4* → Co(PF3)4* + H*", "note": "Its lowest proposed path had no saddle. Any further barrier is the height of a pose on that path over the lowest one.", "rev-vdW-DF2": [-0.1, 0.28, 10.2, 10.8, 11.2], "r²SCAN+rVV10": [-0.19, 0.32, 9.7, 10.4, 10.9], "optB88-vdW": [-0.12, 0.26, 10.4, 11.0, 11.4], "RPBE": [0.02, 0.27, 10.2, 10.8, 11.3], "log10_prefactor": 13.2}, {"step": "Co(PF3)4* → Co(PF3)3* + PF3*", "note": "Its top isn't a converged saddle, but is held where a learned potential's was.", "rev-vdW-DF2": [-2.46, 0.22, 8.8, 9.2, 9.5], "r²SCAN+rVV10": [-2.76, 0.1, 10.0, 10.2, 10.4], "optB88-vdW": [-2.27, 0.28, 8.1, 8.7, 9.0], "RPBE": [-1.92, 0.64, 4.3, 5.5, 6.3], "log10_prefactor": 11.1}, {"step": "Co(PF3)3* → Co(PF3)2* + PF3*", "note": "Its lowest proposed path had no saddle. Any further barrier is the height of a pose on that path over the lowest one.", "rev-vdW-DF2": [-1.13, 0.13, 11.2, 11.5, 11.6], "r²SCAN+rVV10": [-1.2, 0.28, 9.7, 10.2, 10.6], "optB88-vdW": [-1.08, 11.2, 11.4, 11.6], "RPBE": [-1.4, 0.0, 12.6, 12.6, 12.6], "log10_prefactor": 12.6}, {"step": "Co(PF3)2* → Co(PF3)* + PF3*", "note": "Its lowest proposed path had no saddle. Any further barrier is the height of a pose on that path over the lowest one.", "rev-vdW-DF2": [-0.04, 0.02, 12.1, 12.1, 12.1], "r²SCAN+rVV10": [0.04, 0.15, 10.6, 10.9, 11.1], "optB88-vdW": [-0.04, 0.0, 12.4, 12.4, 12.4], "RPBE": [-0.11, 0.0, 12.7, 12.6, 12.6], "log10_prefactor": 12.3}, {"step": "Co(PF3)* → Co* + PF3*", "rev-vdW-DF2": [0.03, 0.45, 8.0, 8.8, 9.4], "r²SCAN+rVV10": [0.13, 5.8, 7.0, 7.9], "optB88-vdW": [0.01, 0.42, 8.4, 9.1, 9.7], "RPBE": [-0.07, 0.28, 9.8, 10.3, 10.7], "bonds_at_the_saddle": "Co–P 3.86 Å", "log10_prefactor": 12.8}, {"step": "PF3* → PF3(g)", "times": "4", "rev-vdW-DF2": [1.85, 1.85, -2.2, 1.0, 3.3], "r²SCAN+rVV10": [2.22, 2.22, -6.1, -2.2, 0.5], "optB88-vdW": [1.84, 1.84, -2.1, 1.1, 3.3], "RPBE": [1.29, 1.29, 3.8, 6.0, 7.5], "log10_prefactor": 17.3}, {"step": "2 H* → H2*", "times": "1/2", "rev-vdW-DF2": [-0.21, 0.22, 11.6, 12.0, 12.3], "r²SCAN+rVV10": [-0.26, 0.16, 12.2, 12.5, 12.7], "optB88-vdW": [-0.2, 0.26, 11.1, 11.6, 11.9], "RPBE": [-0.21, 0.26, 11.1, 11.6, 11.9], "bonds_at_the_saddle": "H–H 1.97 Å", "log10_prefactor": 13.9}, {"step": "H2* → H2(g)", "times": "1/2", "rev-vdW-DF2": [8.5, 9.6, 10.3], "r²SCAN+rVV10": [0.83, 0.83, 6.6, 8.0, 9.0], "optB88-vdW": [0.59, 0.59, 9.2, 10.2, 10.8], "RPBE": [0.44, 0.44, 10.8, 11.5, 11.9], "log10_prefactor": 15.3}, {"step": "Co* → Co(s)", "note": "r²SCAN+rVV10's energy is left out, since the adatom's borrowed change with spin wouldn't cancel against the solid's own. That functional's simulation still uses it.", "reaction_energy_eV": {"rev-vdW-DF2": -1.12, "optB88-vdW": -1.08, "RPBE": -0.96}}, {"step": "2 CoSi(s) → Co2Si(s) + Si*", "times": "1/2", "reaction_energy_eV": {"rev-vdW-DF2": 0.94, "r²SCAN+rVV10": 0.9, "optB88-vdW": 0.84, "RPBE": 0.96}}, {"step": "2 Co(s) + Si* → Co2Si(s)", "times": "1/2", "reaction_energy_eV": {"rev-vdW-DF2": -1.24, "r²SCAN+rVV10": -0.97, "optB88-vdW": -1.15, "RPBE": -1.14}}]}, {"dose": "SiCl4", "sum": "Co2Si(s) + SiCl4(g) → 2 CoSi(s) + 4 Cl*", "steps": [{"step": "SiCl4(g) → SiCl4*", "rev-vdW-DF2": [-0.63, 0.0, 4.8, 4.8, 4.7], "r²SCAN+rVV10": [-0.74, 0.0, 4.8, 4.8, 4.7], "optB88-vdW": [-0.71, 0.0, 4.8, 4.8, 4.7], "RPBE": [0.26, 0.26, -1.6, -0.9, -0.3]}, {"step": "SiCl4* → SiCl3* + Cl*", "rev-vdW-DF2": [-1.24, 0.52, 7.2, 8.1, 8.8], "r²SCAN+rVV10": [-1.22, 0.64, 5.9, 7.1, 7.9], "optB88-vdW": [-1.18, 0.57, 6.7, 7.7, 8.5], "RPBE": [-0.98, 0.82, 4.1, 5.6, 6.6], "bonds_at_the_saddle": "Si–Cl 2.10 Å", "log10_prefactor": 12.7}, {"step": "SiCl3* → SiCl2* + Cl*", "rev-vdW-DF2": [0.05, 0.12, 11.6, 11.9, 12.0], "r²SCAN+rVV10": [-0.08, 0.09, 11.9, 12.1, 12.2], "optB88-vdW": [0.19, 0.19, 11.1, 11.5, 11.9], "RPBE": [0.22, 0.22, 10.8, 11.3, 11.6], "bonds_at_the_saddle": "Cl–Si 2.69 Å", "log10_prefactor": 12.9}, {"step": "SiCl2* → SiCl* + Cl*", "rev-vdW-DF2": [-0.06, 0.23, 10.1, 10.5, 10.8], "r²SCAN+rVV10": [0.01, 0.23, 10.1, 10.5, 10.8], "optB88-vdW": [-0.06, 0.22, 10.2, 10.6, 10.9], "RPBE": [-0.01, 0.19, 10.5, 10.8, 11.1], "bonds_at_the_saddle": "Cl–Si 3.58 Å", "log10_prefactor": 12.5}, {"step": "SiCl* → Cl* + Si*", "rev-vdW-DF2": [0.03, 0.09, 11.6, 11.8, 11.9], "r²SCAN+rVV10": [-0.03, 0.1, 11.5, 11.7, 11.8], "optB88-vdW": [0.04, 0.09, 11.7, 11.8, 11.9], "RPBE": [-0.03, 0.09, 11.7, 11.8, 11.9], "bonds_at_the_saddle": "Si–Cl 3.07 Å", "log10_prefactor": 12.6}, {"step": "Co2Si(s) + Si* → 2 CoSi(s)", "reaction_energy_eV": {"rev-vdW-DF2": -0.94, "r²SCAN+rVV10": -0.9, "optB88-vdW": -0.84, "RPBE": -0.96}}]}, {"dose": "H2", "sum": "2 H2(g) + 4 Cl* → 4 HCl(g)", "steps": [{"step": "H2(g) → H2*", "times": "2", "rev-vdW-DF2": [0.0, 5.8, 5.7, 5.7], "r²SCAN+rVV10": [-0.83, 0.0, 5.8, 5.7, 5.7], "optB88-vdW": [-0.59, 0.0, 5.8, 5.7, 5.7], "RPBE": [-0.44, 0.0, 5.8, 5.7, 5.7]}, {"step": "H2* → 2 H*", "times": "2", "rev-vdW-DF2": [0.21, 0.43, 9.6, 10.2, 10.7], "r²SCAN+rVV10": [0.26, 0.42, 9.6, 10.3, 10.7], "optB88-vdW": [0.2, 0.46, 9.2, 9.9, 10.4], "RPBE": [0.21, 0.47, 9.1, 9.8, 10.4], "bonds_at_the_saddle": "H–H 1.97 Å", "log10_prefactor": 14.0}, {"step": "Cl* + H* → HCl*", "times": "4", "rev-vdW-DF2": [0.93, 1.02, 3.5, 5.3, 6.6], "r²SCAN+rVV10": [0.99, 1.09, 2.8, 4.8, 6.1], "optB88-vdW": [0.93, 1.06, 3.1, 5.0, 6.3], "RPBE": [0.89, 1.0, 3.7, 5.5, 6.8], "bonds_at_the_saddle": "Cl–H 1.53 Å", "log10_prefactor": 14.3}, {"step": "HCl* → HCl(g)", "times": "4", "rev-vdW-DF2": [0.47, 0.47, 10.0, 10.7, 11.2], "r²SCAN+rVV10": [0.57, 0.57, 8.9, 9.8, 10.4], "optB88-vdW": [0.47, 0.47, 10.0, 10.7, 11.2], "RPBE": [0.04, 0.04, 13.0, 13.1, 13.1], "log10_prefactor": 14.8}]}]}, "competing_reactions": {"fastest_steps_of_each_reactant_and_ligand": {"CoH(PF3)4*": [{"step": "CoH(PF3)4* → CoH(PF3)4(g)", "rev-vdW-DF2": [0.72, 0.72, 10.2, 11.4, 12.3], "r²SCAN+rVV10": [0.84, 0.84, 8.9, 10.4, 11.4], "optB88-vdW": [0.95, 0.95, 7.7, 9.4, 10.5], "RPBE": [-0.58, 0.0, 13.0, 13.1, 13.1], "log10_prefactor": 17.7}, {"step": "CoH(PF3)4* → Co(PF3)4* + H*", "values": "as above"}, {"step": "CoH(PF3)4* + H* → Co(PF3)4* + H2*", "rev-vdW-DF2": [-0.31, 0.33, 9.9, 10.6, 11.0], "r²SCAN+rVV10": [-0.45, 0.44, 8.8, 9.6, 10.3], "optB88-vdW": [-0.32, 0.33, 10.0, 10.6, 11.1], "RPBE": [-0.18, 0.11, 12.3, 12.5, 12.7], "bonds_at_the_saddle": "Co–H 2.03 Å, H–H 0.94 Å", "log10_prefactor": 13.5}], "SiCl4*": [{"step": "SiCl4* → SiCl4(g)", "rev-vdW-DF2": [0.63, 0.63, 9.9, 10.9, 11.5], "r²SCAN+rVV10": [0.74, 0.74, 8.7, 9.9, 10.7], "optB88-vdW": [0.71, 0.71, 9.0, 10.2, 10.9], "RPBE": [-0.26, 0.0, 13.0, 13.1, 13.1], "log10_prefactor": 16.4}, {"step": "SiCl4* → SiCl3* + Cl*", "values": "as above"}], "H2*": [{"step": "H2* → 2 H*", "values": "as above"}, {"step": "H2* → H2(g)", "values": "as above"}], "PF3*": [{"step": "PF3* → PF2* + F*", "rev-vdW-DF2": [0.28, 0.8, 4.3, 5.8, 6.8], "r²SCAN+rVV10": [0.3, 0.9, 3.3, 4.9, 6.1], "optB88-vdW": [0.25, 0.81, 4.2, 5.7, 6.7], "RPBE": [0.31, 0.91, 3.2, 4.8, 6.0], "bonds_at_the_saddle": "F–P 2.08 Å", "log10_prefactor": 12.8}, {"step": "PF3* → PF3(g)", "values": "as above"}]}, "the_precursor_alone": {"about": "One dose and purge of the precursor on the clean face at 400 °C, in rev-vdW-DF2's simulation.", "gases_given_off_less_taken_up_per_nm2": {"SiF4(g)": 3.2, "CoH(PF3)4(g)": -1.4, "SiHF3(g)": 0.94, "H2(g)": 0.21, "PF3(g)": 0.16, "SiF2(g)": 0.025}, "left_on_each_nm2": {"P*": 5.3, "Co*": 0.12, "SiF3*": 0.074}, "one_of_its_routes": "13/2 CoSi(s) + CoH(PF3)4(g) → 13/4 Co2Si(s) + Co(s) + 9/4 SiF4(g) + SiHF3(g) + 4 P*", "steps": [{"step": "CoH(PF3)4(g) → CoH(PF3)4*", "values": "as above"}, {"step": "CoH(PF3)4* → Co(PF3)4* + H*", "values": "as above"}, {"step": "Co(PF3)4* → Co(PF3)3* + PF3*", "values": "as above"}, {"step": "Co(PF3)3* → Co(PF3)2* + PF3*", "values": "as above"}, {"step": "Co(PF3)2* → Co(PF3)* + PF3*", "values": "as above"}, {"step": "Co(PF3)* → Co* + PF3*", "values": "as above"}, {"step": "PF3* → PF2* + F*", "times": "4", "values": "as above"}, {"step": "PF2* → PF* + F*", "times": "4", "rev-vdW-DF2": [-0.38, 0.36, 9.6, 10.2, 10.7], "r²SCAN+rVV10": [-0.29, 0.58, 7.2, 8.3, 9.0], "optB88-vdW": [-0.45, 0.33, 10.0, 10.6, 11.0], "RPBE": [-0.38, 0.39, 9.3, 10.0, 10.5], "bonds_at_the_saddle": "F–P 1.79 Å", "log10_prefactor": 13.4}, {"step": "PF* → F* + P*", "times": "4", "rev-vdW-DF2": [-1.05, 0.22, 10.3, 10.7, 10.9], "r²SCAN+rVV10": [-1.24, 0.23, 10.2, 10.6, 10.9], "optB88-vdW": [-1.0, 0.31, 9.3, 9.9, 10.3], "RPBE": [-0.99, 0.31, 9.3, 9.9, 10.3], "bonds_at_the_saddle": "F–P 1.81 Å", "log10_prefactor": 12.6}, {"step": "Co* → Co(s)", "values": "as above"}, {"step": "2 CoSi(s) → Co2Si(s) + Si*", "times": "13/4", "values": "as above"}, {"step": "Si* + F* → SiF*", "times": "13/4", "rev-vdW-DF2": [-0.09, 0.63, 6.1, 7.2, 8.0], "r²SCAN+rVV10": [-0.15, 0.86, 3.6, 5.2, 6.3], "optB88-vdW": [-0.06, 0.61, 6.3, 7.4, 8.2], "RPBE": [-0.08, 0.68, 5.5, 6.8, 7.7], "bonds_at_the_saddle": "F–Si 1.86 Å", "log10_prefactor": 12.8}, {"step": "SiF* + F* → SiF2*", "times": "13/4", "rev-vdW-DF2": [-0.56, 0.15, 10.8, 11.0, 11.2], "r²SCAN+rVV10": [-0.45, 0.19, 10.3, 10.7, 10.9], "optB88-vdW": [-0.65, 0.16, 10.7, 11.0, 11.2], "RPBE": [-0.63, 0.24, 9.8, 10.3, 10.6], "bonds_at_the_saddle": "Si–F 2.15 Å", "log10_prefactor": 12.4}, {"step": "SiF2* + F* → SiF3*", "times": "13/4", "rev-vdW-DF2": [-0.52, 10.5, 10.8, 11.0], "r²SCAN+rVV10": [-0.57, 0.13, 10.6, 10.9, 11.0], "optB88-vdW": [-0.56, 10.5, 10.8, 11.0], "RPBE": [-0.53, 0.27, 9.1, 9.6, 9.9], "bonds_at_the_saddle": "F–Si 2.22 Å", "log10_prefactor": 12.0}, {"step": "SiF3* + H* → SiHF3*", "rev-vdW-DF2": [0.02, 0.21, 11.1, 11.5, 11.7], "r²SCAN+rVV10": [-0.07, 0.16, 11.6, 11.9, 12.1], "optB88-vdW": [0.06, 0.27, 10.4, 10.9, 11.3], "RPBE": [0.04, 0.22, 10.9, 11.3, 11.6], "bonds_at_the_saddle": "Si–H 2.23 Å", "log10_prefactor": 13.3}, {"step": "SiHF3* → SiHF3(g)", "rev-vdW-DF2": [1.18, 1.18, 4.1, 6.2, 7.6], "r²SCAN+rVV10": [1.43, 1.43, 1.4, 3.9, 5.7], "optB88-vdW": [1.15, 1.15, 4.4, 6.4, 7.8], "RPBE": [0.6, 0.6, 10.2, 11.2, 11.9], "log10_prefactor": 16.5}, {"step": "SiF3* + F* → SiF4*", "times": "9/4", "note": "Its top is the highest of several saddles.", "rev-vdW-DF2": [0.64, -3.5, -0.7, 1.2], "r²SCAN+rVV10": [0.64, 1.57, -4.3, -1.4, 0.6], "optB88-vdW": [0.64, 1.51, -3.6, -0.8, 1.1], "RPBE": [0.45, 1.61, -4.8, -1.8, 0.3], "bonds_at_the_saddle": "F–Si 2.25 Å", "log10_prefactor": 12.4}, {"step": "SiF4* → SiF4(g)", "times": "9/4", "rev-vdW-DF2": [0.23, 0.23, 12.8, 13.1, 13.1], "r²SCAN+rVV10": [0.33, 0.33, 11.9, 12.2, 12.5], "optB88-vdW": [0.31, 0.31, 12.0, 12.4, 12.6], "RPBE": [-0.11, 0.0, 13.0, 13.1, 13.1], "log10_prefactor": 15.1}]}, "by_thermodynamics": {"about": "Each reactant's most favourable overall reaction by itself or with the film, whatever its rate, among the calculated solids and this network's gases, by rev-vdW-DF2's free energy at 300 °C.", "CoH(PF3)4": {"reaction": "3 CoSi(s) + CoH(PF3)4(g) → 4 CoP(s) + 3 SiF4(g) + 1/2 H2(g)", "electronic energy, and free energy at 200, 300 and 400 °C with each gas at 1 bar, in eV": {"rev-vdW-DF2": [-9.28, -10.98, -11.29, -11.61], "r²SCAN+rVV10": [-9.38, -11.08, -11.4, -11.71], "optB88-vdW": [-9.64, -11.34, -11.66, -11.97], "RPBE": [-8.66, -10.36, -10.67, -10.99]}, "agreement": "The functionals agree on the sign at 300 °C, where they differ by up to 0.99 eV, or 9% of its mean size."}, "SiCl4": "none", "H2": "none"}, "decomposition_in_the_gas": {"method": "Single points in Gaussian bases in our DFT code, on PBE0-D3(BJ) structures, for the single steps that a search with the learned potential OrbMol-v2 found likeliest. Saddles have transition-state theory's rates, and bonds that break without one a ceiling, from rejoining at every collision. The rates are for 10 Pa of the vapour in 100 Pa of N2, and are forward ones alone, so less is lost where the products rejoin. Surfaces, chains and routes of several steps aren't counted, and can be far faster. Against 5 measured rates of silanes' and aluminium alkyls' eliminations at high pressure, the rates were off by a mean factor of 18.1 in ωB97M-V, 19.8 in PBE0-D3(BJ) and 86.0 in r²SCAN-D4. As free-energy barriers, in ωB97M-V, 8 differences between them of over 0.2 eV (0.68 on average) were 29% off, and 100% had the right sign. So ωB97M-V missed our pass mark (tenfold, with differences under 50% off and 85% right in sign). No transition metal's rate was checked, nor the slowing at low pressure. These rates aren't in the simulation.", "CoH(PF3)4": {"fastest_at_400_°C": "CoH(PF3)4 → CoH(PF3)3 + PF3", "log10 of a ceiling on the calculated channels' forward rate per second at 200, 300 and 400 °C": {"ωB97M-V": [-0.3, 3.3, 5.7], "PBE0-D3(BJ)": [-1.5, 2.3, 5.0], "r²SCAN-D4": [-3.6, 0.6, 3.5], "ωB97M(2)": [-6.0, -1.4, 1.8], "CCSD(T)": [-2.4, 1.6, 4.3]}}, "SiCl4": {"fastest_at_400_°C": "SiCl4 → SiCl3 + Cl", "log10 of a ceiling on the calculated channels' forward rate per second at 200, 300 and 400 °C": {"ωB97M-V": [-33.7, -25.2, -19.3], "PBE0-D3(BJ)": [-31.8, -23.6, -18.0], "r²SCAN-D4": [-31.6, -23.5, -17.9], "ωB97M(2)": [-33.3, -24.9, -19.1], "CCSD(T)": [-32.7, -24.4, -18.6]}}, "H2": {"fastest_at_400_°C": "H2 → 2 H", "log10 of a ceiling on the calculated channels' forward rate per second at 200, 300 and 400 °C": {"ωB97M-V": [-39.8, -31.6, -25.8], "PBE0-D3(BJ)": [-38.0, -30.1, -24.5], "r²SCAN-D4": [-39.4, -31.3, -25.6], "ωB97M(2)": [-39.8, -31.6, -25.8], "CCSD(T)": [-40.2, -31.9, -26.1]}}}}, "simulated_growth": {"about": "Simulated every 25 °C. Growth is the metal's atoms a nm² in the last cycle, and counts from 0.15. It's unlimited, as in chemical vapour deposition, if it's over 30 or if a dose of the precursor by itself still deposits over a quarter as much after 200 to 1,900 s of it, on the shared steps, which lack any traps or routes that this cycle's add. That deposit may then still be changing, by tenfold or more. What one reactant deposits otherwise is named at about that share, and etching is a net loss of the metal. Such rates assume an endless supply of gas. Self-limited growth needn't be saturated, since the cycle may clear the residues that stop a reactant by itself. A window is where growth is self-limited, the metal's share of the deposit is within 9 at.% of the film's, the precursor doesn't go on depositing with its residues, and no foreign solid is named. One is named only if it's favoured at the end of every dose (in unlimited growth, of the precursor's), among the elements and the incomplete set of compounds, nearly all binary, that were calculated. The face also has to hold over one atom a nm² of each of its foreign elements, even if only in whole ligands, so a solid may be favoured within a window too. Of several, the one that gains most for each of its atoms is named, though another may be more stable. Wherever growth passed those tests as self-limited, up to five cycles were also run with the precursor's dose 100 times as long, and likewise with that of any co-reactant with Al or Zn. The precursor's part of a deposit is its metal, and that co-reactant's is all the rest. Unless that part was then under 4.5 atoms a nm², or under 7.5 times the usual growth, whole runs followed with the dose 10 and 100 times as long, and one that swings gives its mean. A rise from one length to the next is steep if each usual dose's length adds over 0.15 atoms a nm², and over a quarter of the usual growth. Growth doesn't count as self-limited where that part passes 45 atoms a nm² (80 for the precursor on a metal, with a co-reactant of Si or B, or with one of Al or Zn where the precursor alone deposits under 0.15) with or after a steep rise, even if it then levels off. Where the hundredfold dose gave under 45, but over 13.5 and over 22.5 times the usual growth, a dose 1,000 times as long was run too, which counts only if its own rise is steep. All those runs start from the clean face, which a longer dose can poison sooner, so a rise can be missed. The amounts are given up to 400 °C, and not for the further runs. All four functionals put every checked deposition from a halide, a carbonyl or RuO4 too far uphill, by about half of its enthalpy's mean size, so a lack of growth, or etching, may be false even where they agree.", "doubt": "Any metal from the precursor by itself grows at this compound face's rates, though it would soon cover the face, so such growth may be false. ", "rev-vdW-DF2": {"°C": [100, 150, 200, 250, 300, 350, 400], "Co in a cycle": [0, 0, 0, 0, 0, 0.011, 0.024], "Si in a cycle": [0, 0, 0, 0.0086, 0.011, 0.023], "Co from the precursor alone": [0, 0, 0.0088, 0.016, 0, 0, 0], "still_changing_in_the_last_cycle": "150 to 175 and 300 °C", "where_the_film_loses_almost_only_Si,_which_can't_last": "50 °C", "at_400_°C_where_the_cycles_give_no_growth": {"left_on_each_nm2": {"P*": 5.7}, "most_limiting_step": "CoH(PF3)4* → Co(PF3)4* + H*, in the dose and purge of CoH(PF3)4. Its barrier on the bare face is 0.28 eV. Made ten times faster both ways, it raises the growth a few cycles later from 0.024 to 0.07, the most of 20 tried that pile up no residue. Over the last 20 of 200 more cycles the mean growth is 0.062 with that haste, and 0.024 without."}}, "r²SCAN+rVV10": {"°C": [100, 150, 200, 250, 300, 350, 400], "Co in a cycle": [0, 0, 0, 0, 0, 0, 0.0089], "Si in a cycle": [0, 0.028, 0, 0, 0, 0.009, 0.018], "Co from the precursor alone": [0, 0, 0, 0, 0, 0, 0], "still_changing_in_the_last_cycle": "50 and 425 °C", "at_400_°C_where_the_cycles_give_no_growth": {"left_on_each_nm2": {"Si*": 13, "P*": 5.2}, "most_limiting_step": "CoH(PF3)4* → Co(PF3)4* + H*, in the dose and purge of CoH(PF3)4. Its barrier on the bare face is 0.32 eV. Made ten times faster both ways, it raises the growth a few cycles later from 0.0089 to 0.024, the most of 28 tried that pile up no residue. Over the last 20 of 200 more cycles the mean growth is 0.024 with that haste, and 0.0089 without."}}, "optB88-vdW": {"°C": [100, 150, 200, 250, 300, 350, 400], "Co in a cycle": [0, 0.015, 0.012, 0.035, 0.081, 0.15, 0.23], "Si in a cycle": [0, 0.039, 0.029, 0.065, 0.083, 0.21], "Co from the precursor alone": [0.0092, 0.027, 0.037, 0.02, 0.01, 0.015, 0.022], "the same if its residues can form solids": [0.007, 0.011, 0.021, 0, 0, 0.018, 0.051], "still_changing_in_the_last_cycle": "100, 150 and 200 °C", "earlier_cycles_that_did_grow_where_the_last_doesn't,_if_ten_or_more": {"350 °C": 15}, "at_350_°C_where_the_cycles_give_no_growth": {"left_on_each_nm2": {"P*": 6.1}, "most_limiting_step": "CoH(PF3)4* → Co(PF3)4* + H*, in the dose and purge of CoH(PF3)4. Its barrier on the bare face is 0.26 eV. Made ten times faster both ways, it raises the growth a few cycles later from 0.15 to 0.4, the most of 22 tried that pile up no residue. Over the last 20 of 200 more cycles the mean growth is 0.4 with that haste, and 0.15 without."}}, "RPBE": {"°C": [100, 150, 200, 250, 300, 350, 400], "Co in a cycle": [0, 0, 0, 0, 0, 0, 0], "Si in a cycle": [0, 0, 0, 0, 0, 0, 0], "Co from the precursor alone": [0, 0, 0, 0, 0, 0, 0], "at_400_°C_where_the_cycles_give_no_growth": {"left_on_each_nm2": {}, "most_limiting_step": "None was confirmed. Making SiCl4* → SiCl3* + Cl* ten times faster both ways raises the growth a few cycles later from 3.5e-06 to 1.9e-05, the most of 17 tried that pile up no residue, but that gain fades. Over the last 20 of 200 more cycles the mean growth is 2.3e-06 with that haste, and 2.8e-06 without. No other step was followed so long."}}, "rev-vdW-DF2, if every adsorbate crowds every other": {"50 to 125 °C": "no growth of CoSi, with solid CoP favoured", "150 to 225 °C": "no growth of CoSi, with solid Co2P favoured", "250 to 325 °C": "no growth of CoSi, with solid CoP favoured", "350 °C": "no growth of CoSi, with solid Co2P favoured", "375 to 450 °C": "no growth of CoSi, with solid CoP favoured", "475 to 575 °C": "no growth of CoSi, with solid Co2P favoured", "600 °C": "no growth of CoSi, with solid Co2P favoured; the precursor by itself deposits more if its residues can form Co2P", "625 to 650 °C": "etching, with solid Co2P favoured; the precursor by itself deposits more if its residues can form Co2P"}, "rev-vdW-DF2, if a metal atom can join or leave the film with one halogen, as at a kink": {"50 to 100 °C": "no growth of CoSi, with solid CoP favoured", "125 to 350 °C": "no growth of CoSi", "375 to 475 °C": "no growth of CoSi, with solid CoP favoured", "500 to 525 °C": "no growth of CoSi, with solid Co2P favoured", "550 to 575 °C": "no growth of CoSi, with solid Co2P favoured; the precursor by itself deposits more if its residues can form Co2P", "600 to 650 °C": "etching, with solid Co2P favoured; the precursor by itself deposits more if its residues can form Co2P"}}, "one_simulated_cycle": {"about": "Cycle 73 of rev-vdW-DF2's simulation at 400 °C, on each nm². Only the largest amounts are given.", "doses": [{"dose": "CoH(PF3)4", "gases_given_off_less_taken_up": {"PF3(g)": 0.067, "CoH(PF3)4(g)": -0.024, "SiF2(g)": 0.021, "H2(g)": 0.0089, "SiHF3(g)": 0.0059}, "left_after_its_purge": {"P*": 5.7}, "change_in_solids": {"CoSi(s)": -0.091, "Co2Si(s)": 0.056}}, {"dose": "SiCl4", "gases_given_off_less_taken_up": {"SiCl4(g)": -2.5, "SiCl2(g)": 2.5, "SiCl3F(g)": 0.008}, "left_after_its_purge": {"P*": 5.7, "Cl*": 4.9}, "change_in_solids": {"CoSi(s)": 0.24, "Co2Si(s)": -0.18}}, {"dose": "H2", "gases_given_off_less_taken_up": {"HCl(g)": 5.2, "H2(g)": -2.6, "PH3(g)": 0.028}, "left_after_its_purge": {"P*": 5.7}, "change_in_solids": {"Co2Si(s)": 0.13, "CoSi(s)": -0.13}}]}, "simulated_window_up_to_400_°C": {"rev-vdW-DF2": "none", "r²SCAN+rVV10": "none", "optB88-vdW": "none", "RPBE": "none", "agreement": "No functional has one.", "rev-vdW-DF2, if every adsorbate crowds every other": "none", "rev-vdW-DF2, if a metal atom can join or leave the film with one halogen, as at a kink": "none", "self-limited growth, without the window's other conditions": {"rev-vdW-DF2": "none", "r²SCAN+rVV10": "none", "optB88-vdW": "375 to 400 °C", "RPBE": "none"}}}